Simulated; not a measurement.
{"formula": "Zr9Mo4B", "space_group": "P6_3/mmc", "property": "surface energy and work function", "of": {"face": "(0 0 0 1)", "terminations": ["Mo, with 3 Zr at 0.48 Å beneath it as cut", "3 Zr, with Zr3Mo3B at 1.66 Å beneath it as cut"]}, "method": {"name": "r²SCAN on a slab", "program": "dft", "known_error": "In our r²SCAN tests, work functions were 0.2 eV too low on average and up to 0.7 (37 faces of 16 crystals), and five elements' mean surface energies within 21% of measurement; compounds' are untested."}, "notes": ["The surface stress is rough: in our test on one face of a metal, it went from 0.8 to 1.9 N/m with the mesh and the thickness.", "The cut breaks 27.9 Zr–Zr (3.19 to 3.25 Å), 13.9 Zr–Mo (2.97 to 3.08 Å) and 4.6 Mo–Mo (2.70 Å) bonds per nm², for the two new faces together.", "The slab's two sides differ, so its energy and stress are their means, and any pair of numbers is in the order of the terminations.", "The slab is bare and stoichiometric. A learned potential (PET-OMat) chose its cut and starting positions, from which r²SCAN relaxed it, with its middle held. A reconstruction may have been missed, and no other thickness was tried."], "values": {"mean_surface_energy_J_per_m2": 2.3, "work_function_eV": [3.47, 3.2], "mean_tensile_surface_stress_averaged_over_directions_N_per_m": 2.4, "outer_atoms_move_out_from_slab_middle_A": [{"Mo": -0.33}, {"Zr": -0.14}]}, "structure": {"cell": {"a": 8.635, "c": 8.569}, "sites": [["Zr", "6h", 0.5399, 0.0798, 0.25], ["Zr", "12k", 0.2032, 0.4064, 0.0558], ["Mo", "2a", 0, 0, 0], ["Mo", "6h", 0.8907, 0.7814, 0.25], ["B", "2c", "1/3", "2/3", 0.25]], "relaxed_in": "r²SCAN", "starting_structure": "a calculated one from the Materials Project", "slab": {"atoms": 56, "thickness_A": 17.1, "surface_cell": {"a": 8.64, "b": 8.64, "gamma": 120.0}}}, "ground_state": {"method": "r²SCAN", "program": "dft", "energy_above_hull_meV_per_atom": 35, "magnetic_order": "none"}, "notes_on_the_results": {"notes": ["Another cut of this face gives 2.28 J/m²."]}, "run_times": {"this_property": ["The learned potential PET-OMat, first guess at the structure, which DFT may not use (28 atoms): 11 s on 4 vCPUs (Intel Xeon).", "The learned potential PET-OMat, screening and relaxations of candidate slabs, 4 runs: from 90 s (at most 167 atoms, 2 faces) to 5.7 min (at most 112 atoms, 11 faces) on 16 vCPUs (AMD EPYC), summing to 11 min.", "r²SCAN relaxation in a fixed cell, 3 runs (cell with vacuum): from 1.7 min (56 atoms, 25 k-points, 6 steps) to 5.3 min (112 atoms, 15 k-points, 10 steps) on 16 vCPUs, summing to 10 min.", "r²SCAN relaxation in a fixed cell, 4 runs (cell with vacuum): from 6 s (56 atoms, 25 k-points, 6 steps) to 13 s (112 atoms, 9 k-points, 8 steps) on one H100 GPU, summing to 42 s.", "r²SCAN single point, 3 runs: from 6.1 min (28 atoms, 441 k-points) to 12 min (28 atoms, 420 k-points) on 4 vCPUs (Intel Xeon), summing to 28 min.", "r²SCAN single point, 2 runs: 10 s (112 atoms, 28 k-points, cell with vacuum) and 10 s (56 atoms, 240 k-points) on one H100 GPU.", "r²SCAN single point, 8 runs: from 19 s (28 atoms, 392 k-points) to 6.0 min (112 atoms, 20 k-points, cell with vacuum) on 16 vCPUs, summing to 20 min.", "Together these used 13 vCPU-hours and 62 s of an H100.", "These runs were for 7 cuts of its faces together."]}}